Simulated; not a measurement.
{"formula": "HfTi6In", "space_group": "Amm2", "property": "Bader charges", "method": {"name": "r²SCAN, with Bader's analysis of the density", "program": "our DFT code", "known_error": "In our tests on over 100 crystals, our DFT code's and VASP's mean charges of an element differed by 0.01 e in the median, and by about 0.3 e at most, in perchlorates, where our DFT code's match a calculation with all the electrons."}, "notes": ["Sites are numbered by element in the order of the structure's list, and are given only where an element's atoms differ by 0.05 e or more.", "A Bader charge is not an oxidation state: in a salt it's usually smaller, and in an alloy it also counts how the atoms share the space.", "Our own script averages the atoms' charges, and gives any maximum of the density on a bond between two like atoms of a non-metal or metalloid to those atoms.", "Electrons between the atoms, as in an electride, count as an atom's unless the density has a maximum there.", "The values leave out spin–orbit coupling.", "The remaining notes are on the crystal's structure and ground state.", "r²SCAN can give a metal moments that are too large, or that the real one lacks, and can choose the wrong order."], "caution": "The crystal's structure or ground state is in some doubt; see the notes after the results.", "structure": {"cell": {"a": 4.688, "b": 6.398, "c": 9.878}, "sites": [["Hf", "2a", 0, 0, 0], ["Ti", "2a", 0, 0, 0.4819], ["Ti", "2b", 0.5, 0, 0.8053], ["Ti", "4d", 0, 0.2204, 0.7413], ["Ti", "4e", 0.5, 0.2214, 0.5369], ["In", "2b", 0.5, 0, 0.2751]], "relaxed_in": "r²SCAN", "starting_structure": "a calculated one from the Alexandria database"}, "values": {"mean_charges_e": {"Hf": -0.32, "Ti": 0.28, "In": -1.34}, "charges_of_unlike_sites_e": {"Ti1": 0.27, "Ti2": 0.12, "Ti3": 0.25, "Ti4": 0.39}, "mean_basin_volumes_Å3": {"Hf": 23.6, "Ti": 16.3, "In": 26.9}}, "ground_state": {"method": "r²SCAN", "program": "our DFT code", "energy_above_hull_meV_per_atom": 82, "magnetic_order": "antiferromagnetic", "kind_of_order_is_decided_in_this_method": false}, "notes_on_the_results": {"notes": ["The remaining notes are on the crystal's structure and ground state.", "The magnetic order is undecided, since the lowest states are too close to rank with confidence."]}, "run_times": {"this_property": ["Our DFT code, r²SCAN single point with Bader charges (8 atoms, 648 k-points, spin-polarised): 1.8 min on 16 vCPUs (AMD EPYC)."]}}